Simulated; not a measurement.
{"formula": "Cs2NbI5Br", "space_group": "I4mm", "property": "electric field gradients and quadrupole couplings", "method": {"name": "r²SCAN+rVV10", "program": "dft", "known_error": "In our tests on 74 crystals, none a known magnet or with a U, 83 quadrupole couplings lay typically 10% from the measured ones, but small ones can be far off, and in four salts with nearly degenerate d orbitals Fe's Mössbauer splittings were mostly 1.6 to 3 times too large."}, "notes": ["The gradients are for atoms at rest. Vzz is the tensor's principal value of largest size. A coupling is the size of eQVzz/h, for the isotope's tabulated quadrupole moment Q (Stone, IAEA, INDC(NDS)-0833, 2021). A site's number counts its element's sites in the structure's order.", "Spin–orbit coupling is left out, which can move the gradients at and beside I. In our tests it moved some heavy elements' by next to nothing, and Bi's in Bi₂Se₃ by over half.", "The gradients are those of the magnetic state, whose order, uneven filling of the orbitals or slight distortion can give a site a gradient or an asymmetry that the structure's symmetry forbids. Where it makes a site's atoms differ, the largest is given. An NQR line leaves out the hyperfine field of that order, which would split it.", "The remaining notes are on the crystal's structure and ground state.", "Without a U, the gap in r²SCAN+rVV10 of a compound with moments on an open d shell can be several times too narrow.", "r²SCAN+rVV10 can choose the wrong magnetic order, or give one to a crystal that really has none."], "values": {"sites": {"Cs": {"Vzz_1e21_V_per_m2": -1.7, "asymmetry": 0.62, "isotope": "133Cs", "quadrupole_coupling_size_MHz": 0.141, "highest_NQR_line_MHz": 0.029}, "Nb": {"Vzz_1e21_V_per_m2": 9.19, "asymmetry": 0.0, "isotope": "93Nb", "quadrupole_coupling_size_MHz": 71.1, "highest_NQR_line_MHz": 11.8}, "I1": {"Vzz_1e21_V_per_m2": 23.6, "asymmetry": 0.0, "isotope": "127I", "quadrupole_coupling_size_MHz": 392, "highest_NQR_line_MHz": 118}, "I2": {"Vzz_1e21_V_per_m2": 28.5, "asymmetry": 0.34, "isotope": "127I", "quadrupole_coupling_size_MHz": 474, "highest_NQR_line_MHz": 139}, "Br": {"Vzz_1e21_V_per_m2": 12.9, "asymmetry": 0.0, "Vzz_axis": "along c (towards a neighbouring Nb)", "isotope": "79Br", "quadrupole_coupling_size_MHz": 96.0, "highest_NQR_line_MHz": 48.0}}}, "structure": {"cell": {"a": 8.286, "c": 10.782}, "sites": [["Cs", "4b", 0, 0.5, 0], ["Nb", "2a", 0, 0, 0.2457], ["I", "2a", 0, 0, 0.503], ["I", "8c", 0.2419, 0.2419, 0.2501], ["Br", "2a", 0, 0, 0.0112]], "relaxed_in": "r²SCAN+rVV10", "starting_structure": "a calculated one from the Alexandria database"}, "ground_state": {"method": "r²SCAN+rVV10", "program": "dft", "energy_above_hull_meV_per_atom": 0, "magnetic_order": "antiferromagnetic"}, "notes_on_the_results": {"notes": ["By Löwdin's projections, Br's p orbital along the axis of Vzz holds 1.69 electrons, and the two across it 1.80 each on average. These counts move charge from anions to cations, so they compare only between sites with like neighbours, and to about 0.03 electron. In our tests an imbalance of under 0.2 electron followed the gradient poorly."]}, "run_times": {"this_property": ["r²SCAN+rVV10 single point with electric field gradients (18 atoms, 64 k-points, spin-polarised): 48 s on 16 vCPUs (AMD EPYC).", "r²SCAN+rVV10 single point (18 atoms, 64 k-points, spin-polarised): 41 s on 16 vCPUs (AMD EPYC).", "Together these used 24 vCPU-minutes."]}}